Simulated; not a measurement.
{"formula": "MgGaCrS4", "space_group": "Imma", "property": "phonon spectrum", "method": {"name": "harmonic phonons by finite displacements in r²SCAN", "program": "The DFT code for the forces and phonopy 4.13 for the interpolation, with our own scripts for the force constants and sums", "known_error": "In our tests of r²SCAN on magnetic insulators, mostly with a U, the highest optical frequency at Γ, without any longitudinal shift, was typically 1% from the measured one and at worst 35% (17 crystals), and the entropy, which lacks the spins' part, up to 22% too low (4)."}, "notes": ["The force constants are from frozen waves at 5 distinct wavevectors, on a superlattice that is at least 14 Å across.", "The LO–TO splitting is from Born charges and ε∞ found by perturbation theory with PBEsol+U, on the crystal as relaxed in PBEsol+U, with a U of 2.8 eV on Cr, so the longitudinal modes and the highest frequency are less sure than the rest.", "The optical frequencies at Γ are without the shift of the longitudinal modes.", "The sums over the modes are given whether or not the crystal survives to each temperature, and leave out anharmonicity, thermal expansion and the spins' part.", "An instability between the calculated wavevectors could be missed, as could a weak one to a uniform strain.", "The Debye temperature is that of a Debye spectrum with the same mean frequency, and can lie far from the usual one, which rests on the sound waves.", "The dispersion's lines are in the reciprocal axes of the conventional cell, and run from Γ up to the wave that doubles the primitive cell. A point with * is interpolated, which is least sure for the lowest branches, and can make a real mode imaginary. At ζ = 0 the longitudinal modes have their shift for that direction.", "Wavevectors q are in the reciprocal axes of the conventional cell.", "The remaining notes are on the crystal's structure and ground state.", "r²SCAN can choose the wrong magnetic order, or give one to a crystal that really has none."], "caution": "The crystal's structure or ground state is in some doubt; see the notes after the results.", "structure": {"cell": {"a": 7.219, "b": 7.23, "c": 10.283}, "sites": [["Mg", "4e", 0, 0.25, 0.6262], ["Ga", "4c", 0.25, 0.25, 0.25], ["Cr", "4a", 0, 0, 0], ["S", "8h", 0, 0.0209, 0.2353], ["S", "8i", 0.2248, 0.25, 0.0103]], "relaxed_in": "r²SCAN", "starting_structure": "a calculated one from the Alexandria database"}, "values": {"has_imaginary_modes": false, "highest_frequency_cm-1": 423, "optical_frequencies_at_gamma_cm-1": [88, 90, 118, 119, 135, 146, 147, 163, 170, 172, 176, 177, 195, 220, 222, 225, 236, 237, 244, 244, 270, 272, 287, 288, 289, 293, 298, 307, 308, 311, 315, 365, 370, 371, 372, 374, 374, 382, 389], "highest_longitudinal_frequency_at_gamma_cm-1": 406, "frequencies_at_zone_boundary_cm-1": {"q = (1/2, 0, 1/2)": [60, 62, 86, 94, 105, 123, 144, 146, 150, 160, 176, 188, 192, 205, 208, 214, 217, 222, 224, 230, 241, 241, 246, 252, 277, 279, 280, 280, 282, 286, 290, 296, 311, 313, 351, 368, 368, 369, 370, 381, 399, 423], "q = (0, 1/2, 1/2)": [61, 65, 87, 106, 106, 107, 131, 135, 146, 161, 179, 181, 182, 202, 209, 215, 217, 224, 227, 232, 232, 244, 253, 260, 266, 268, 282, 285, 289, 290, 295, 296, 306, 317, 360, 368, 368, 369, 371, 376, 404, 416], "q = (0, 0, 1)": [73, 95, 95, 96, 112, 126, 127, 149, 161, 171, 174, 177, 187, 203, 205, 207, 224, 230, 233, 233, 239, 252, 253, 254, 258, 266, 270, 277, 286, 286, 299, 302, 310, 325, 341, 355, 364, 365, 370, 371, 409, 422], "q = (1/2, 1/2, 0)": [83, 83, 97, 97, 130, 130, 136, 136, 163, 163, 174, 174, 182, 182, 214, 214, 221, 221, 239, 239, 246, 246, 255, 255, 263, 263, 273, 273, 280, 280, 311, 311, 320, 320, 348, 348, 364, 364, 371, 371, 414, 414]}, "dispersion_cm-1": {"(ζ, 0, 0)": {"ζ = 0": [0, 0, 0, 88, 92, 118, 122, 135, 146, 147, 163, 170, 172, 176, 177, 195, 220, 225, 225, 236, 237, 244, 270, 272, 283, 287, 288, 289, 293, 299, 308, 308, 311, 315, 365, 370, 371, 372, 374, 382, 389, 403], "ζ = 1/2*": [56, 86, 89, 99, 110, 117, 131, 154, 158, 158, 160, 179, 196, 200, 210, 212, 217, 222, 225, 229, 245, 246, 248, 253, 261, 273, 278, 287, 290, 292, 298, 300, 303, 312, 352, 367, 370, 370, 372, 376, 401, 419], "ζ = 1": [73, 95, 95, 96, 112, 126, 127, 149, 161, 171, 174, 177, 187, 203, 205, 207, 224, 230, 233, 233, 239, 252, 253, 254, 258, 266, 270, 277, 286, 286, 299, 302, 310, 325, 341, 355, 364, 365, 370, 371, 409, 422]}, "(0, ζ, 0)": {"ζ = 0": [0, 0, 0, 88, 90, 119, 120, 135, 146, 151, 163, 170, 172, 176, 177, 195, 220, 222, 225, 236, 237, 243, 251, 270, 272, 287, 288, 289, 293, 304, 307, 308, 315, 329, 365, 371, 372, 374, 374, 382, 389, 397], "ζ = 1/2*": [54, 85, 90, 99, 102, 125, 126, 137, 149, 150, 174, 178, 182, 195, 206, 213, 222, 225, 227, 230, 239, 244, 252, 260, 269, 271, 276, 283, 283, 291, 298, 300, 309, 333, 353, 366, 367, 370, 370, 373, 405, 414], "ζ = 1": [73, 95, 95, 96, 112, 126, 127, 149, 161, 171, 174, 177, 187, 203, 205, 207, 224, 230, 233, 233, 239, 252, 253, 254, 258, 266, 270, 277, 286, 286, 299, 302, 310, 325, 341, 355, 364, 365, 370, 371, 409, 422]}, "(0, 0, ζ)": {"ζ = 0": [0, 0, 0, 88, 90, 118, 119, 138, 147, 152, 163, 170, 172, 176, 177, 195, 220, 222, 225, 237, 243, 244, 256, 270, 272, 287, 288, 289, 293, 299, 307, 311, 312, 323, 369, 370, 371, 372, 374, 374, 389, 406], "ζ = 1/2*": [53, 57, 88, 91, 95, 111, 126, 143, 154, 155, 160, 176, 182, 188, 199, 203, 222, 230, 231, 236, 244, 247, 248, 261, 270, 273, 274, 289, 290, 291, 296, 310, 311, 320, 350, 368, 369, 370, 372, 373, 398, 416], "ζ = 1": [73, 95, 95, 96, 112, 126, 127, 149, 161, 171, 174, 177, 187, 203, 205, 207, 224, 230, 233, 233, 239, 252, 253, 254, 258, 266, 270, 277, 286, 286, 299, 302, 310, 325, 341, 355, 364, 365, 370, 371, 409, 422]}}, "density_of_states": {"bin_width_cm-1": 25, "percent_of_modes": [0, 1, 2, 6, 5, 6, 6, 7, 9, 11, 9, 10, 8, 1, 12, 1, 4]}, "mean_frequency_cm-1": 241, "mean_frequency_by_element_cm-1": {"Mg": 266, "Ga": 147, "Cr": 234, "S": 259}, "debye_temperature_of_the_mean_frequency_K": 462, "widest_gap_cm-1": 8, "branch_groups": [{"branches": 34, "range_cm-1": [0, 333], "kinetic_energy_percent": {"S": 55, "Ga": 17, "Cr": 16, "Mg": 12}}, {"branches": 8, "range_cm-1": [341, 423], "kinetic_energy_percent": {"S": 68, "Mg": 26}}], "zero_point_energy_meV_per_atom": 44.7, "vibrational_free_energy_meV_per_atom": {"50 K": 45, "100 K": 43, "200 K": 30, "298 K": 9, "600 K": -98, "1000 K": -298}, "vibrational_entropy_J_per_K_mol_atoms": {"50 K": 1.5, "100 K": 6.2, "200 K": 16.9, "298 K": 25.2, "600 K": 41.5, "1000 K": 54.0}, "isochoric_heat_capacity_J_per_K_mol_atoms": {"50 K": 3.5, "100 K": 10.9, "200 K": 19.2, "298 K": 22.0, "600 K": 24.2, "1000 K": 24.7}, "isochoric_specific_heat_at_298_K_J_per_g_K": 0.563, "mean_on_site_force_constant_N_per_m": {"Mg": 114, "Ga": 109, "Cr": 191, "S": 141}, "rms_displacement_along_one_axis_at_298_K_Å": {"Mg": 0.093, "Ga": 0.096, "Cr": 0.078, "S": 0.085}, "rms_displacement_along_one_axis_at_0_K_Å": {"Mg": 0.056, "Ga": 0.045, "Cr": 0.042, "S": 0.049}, "rms_displacement_by_axis_at_298_K_Å": {"Mg": {"a": 0.095, "b": 0.093, "c": 0.092}, "Ga": {"a": 0.089, "b": 0.103, "c": 0.096}, "Cr": {"a": 0.08, "b": 0.077, "c": 0.078}, "S": {"a": 0.086, "b": 0.085, "c": 0.085}}}, "ground_state": {"method": "r²SCAN", "program": "dft", "energy_above_hull_meV_per_atom": 60, "magnetic_order": "antiferromagnetic"}, "notes_on_the_results": {"notes": ["The zone's boundary is listed only where a wave doubles the cell. The softest mode there has 41% of its kinetic energy on S, 33% on Ga and 20% on Cr, and moves the atoms mostly along b. Ga moves furthest.", "The forces are those of its calculated antiferromagnetic order at 0 K.", "The remaining notes are on the crystal's structure and ground state.", "Without a U, the gap in r²SCAN of a compound with moments on an open d shell can be several times too narrow."]}, "run_times": {"this_property": ["r²SCAN single point, 65 runs (spin-polarised): from 24 s (28 atoms, 64 k-points) to 1.9 min (56 atoms, 32 k-points) on 16 vCPUs, summing to 56 min.", "PBEsol+U single point (28 atoms, 24 k-points, spin-polarised): 24 s on 4 vCPUs (AMD EPYC).", "PBEsol+U single point (28 atoms, 72 k-points, spin-polarised): 14 s on 16 vCPUs (AMD EPYC).", "PBEsol+U relaxation (28 atoms, 24 k-points, spin-polarised, 5 steps): 18 s on 16 vCPUs (AMD EPYC).", "PBEsol+U single point with band energies, 2 runs (28 atoms, 72 k-points, spin-polarised): 25 s (bands at 22 k-points) and 30 s (bands at 43 k-points) on 16 vCPUs (AMD EPYC).", "PBEsol+U DFPT permittivity and Born charges with their ground state (28 atoms, 54 k-points, further k-points of its own for the field's response, spin-polarised): 83 s on 16 vCPUs (AMD EPYC).", "phonopy, phonon spectrum and thermal properties from given force constants (14 atoms): 5 s on 4 vCPUs (AMD EPYC).", "phonopy, phonon density of states from given force constants (14 atoms): 3 s on 4 vCPUs (AMD EPYC).", "phonopy, phonon dispersion from given force constants (14 atoms): 1 s on 4 vCPUs (AMD EPYC).", "Together these used 16 vCPU-hours."]}}